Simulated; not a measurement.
{"formula": "In4SnBi", "space_group": "Pmma", "property": "optical response and colour of a metal", "method": {"name": "r²SCAN", "program": "dft", "known_error": "In our tests on 21 metals, its reflectance near 633 nm missed the measured one by 4 percentage points in the median, but by 19 to 28 in copper, TiN and AuAl₂, and in an earlier test by 38 in VN."}, "notes": ["The spectrum is that of independent particles, without local fields or spin–orbit coupling. The free electrons' damping isn't calculated, but taken as 0.1 eV. The transitions between bands are smeared by 0.1 eV, and their lifetimes, which would smooth peaks and dips, are left out.", "A reflectance is a flat surface's at normal incidence, and the colour is that of its mirror reflection in daylight. They and ε are means over polarisations. The film is free-standing and has that mean ε, and the sunlight is AM1.5G. The sphere is far smaller than the wavelength, and a value for a range is a mean over photon energy.", "The lowest plasmon is taken as the first energy at which ε₁ rises through zero with an ε₂ under 2, or under 5 if that zero is sharp. The strongest peak of energy loss can lie far higher. Over 8 eV ε₁ often grazes zero, so the plasmon can be many eV wide, and another zero could have counted. Its energy hasn't been tested against measurement.", "The remaining notes are on the crystal's structure and ground state.", "r²SCAN puts grey tin, the reference for Sn, about 0.1 eV per atom too far below white tin, the metal (against the real difference in Mehl et al., arXiv:2010.07168). So a metal's formation energy can be about 0.1 eV too high for each Sn atom, as our fit to measured intermetallics also finds, with a wide scatter. That changes its energy above the hull only where elemental Sn is a competing phase."], "values": {"unscreened_plasma_energy_of_free_electrons_eV": 6.38, "least_unscreened_plasma_energy_over_polarisations_eV": 5.27, "polarisation_of_plasmon_and_onset": "along b", "lowest_plasmon_eV": 12.01, "interband_onset_eV": null, "reflectance_percent": {"450 nm": 83, "550 nm": 82, "633 nm": 80, "650 nm": 80}, "permittivity_at_633_nm": {"ε1": -31, "ε2": 28}, "interband_ε2": {"0.5 eV": 150, "0.75 eV": 106, "1 eV": 71, "1.25 eV": 50, "1.5 eV": 37, "2 eV": 26, "3 eV": 7.5, "5 eV": 2.6}, "plasmonic_quality_−ε1/ε2_at_633_nm": 1.1, "colour_CIELAB": {"L*": 93, "a*": -1, "b*": -1, "C*": 1}, "sunlight_absorbed_by_an_opaque_piece_percent": 17, "daylight_through_a_10_nm_film_percent": 13, "width_of_hyperbolic_range_eV": 0.0, "absorption_of_a_small_sphere_in_water_um2_per_um3": {"400 to 700 nm": 6.2, "700 to 1350 nm": 1.8}, "mean_interband_ε2_from_800_to_2500_nm": 77}, "structure": {"cell": {"a": 6.643, "b": 5.513, "c": 9.189}, "sites": [["In", "2e", 0.25, 0, -0.0012], ["In", "2e", 0.25, 0, 0.6674], ["In", "4j", 0.008, 0.5, 0.6706], ["Sn", "2b", 0, 0.5, 0], ["Bi", "2e", 0.25, 0, 0.3355]], "relaxed_in": "r²SCAN", "starting_structure": "a calculated one from the Alexandria database"}, "ground_state": {"method": "r²SCAN", "program": "dft", "energy_above_hull_meV_per_atom": 53, "magnetic_order": "none"}, "notes_on_the_results": {"notes": ["The free electrons' plasma energy is 6.38 eV (6.6 along a, 7.1 along b and 5.3 along c). The plasmon is given for light polarised along b, where the crystal conducts best. With the transitions between bands, the lowest plasmon lies at 12.01 eV, where that polarisation's ε₁ rises through zero and ε₂, with the free electrons' part, is 0.25.", "For light polarised along b, the ε₂ of the transitions between bands is already over 1 at 0.3 eV, the lowest energy that is looked at, so no onset is given. A clear window, in which it stays under 1 just above the plasmon, is looked for only where the plasmon lies under 5 eV.", "At 633 nm, depending on the polarisation, it reflects 77% along a, 82% along b and 82% along c, a contrast of 5 points.", "The absorption of a small sphere of it in water has no strong, clear peak between 0.5 and 5 eV, but rises to 175 μm² per μm³ by 5 eV. The sphere's plasmon needs ε₁ near −3.5 and a small ε₂."]}, "run_times": {"this_property": ["r²SCAN single point with independent-particle optics (12 atoms, 180 k-points, 90-point k-mesh for the optics, 177 bands, k·p interpolation between the k-points): 5.0 min on 4 vCPUs (Intel Xeon)."]}}